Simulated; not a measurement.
{"formula": "NiCr2O4", "space_group": "Ima2", "property": "effective masses", "method": {"name": "r²SCAN+U without spin–orbit coupling or phonons, as the bare bands' conductivity masses, averaged over each edge's carriers at 300 K", "program": "The DFT code and BoltzTraP2 26.3.1"}, "notes": ["A carrier's mass is the harmonic mean over directions.", "The distance to the next band is the least at one k-point, among the states within 0.1 eV of the edge.", "The moments are held in their order, which a real crystal may have lost at 300 K. Another order, even of nearly the same energy, can halve or double a heavy mass.", "These masses can depend strongly on the U, and with the same U two codes differed by a quarter in one of our tests. Real carriers in such a crystal may hop as small polarons, which are left out.", "The remaining notes are on the crystal's structure and ground state.", "In our tests on oxides, the gap in r²SCAN with a U missed measured ones by 0.5 eV on average, and was about as often too wide as too narrow.", "r²SCAN+U can choose the wrong magnetic order, or give one to a crystal that really has none."], "caution": "Some of these results are doubtful; see the notes after them.", "values": {"electron_mass_mₑ": 8.2, "electron_masses_by_direction_mₑ": {"along a": 5.6, "along c": 6.0, "along b": 45}, "electron_density_of_states_mass_mₑ": 12, "effective_density_of_conduction_states_at_300_K_per_cm3": 1e+21, "distance_to_the_next_conduction_band_of_its_spin_eV": 0.0, "hole_mass_mₑ": 3.0, "hole_masses_by_direction_mₑ": {"along a": 1.9, "along c": 2.5, "along b": 15}, "hole_density_of_states_mass_mₑ": 4.9, "effective_density_of_valence_states_at_300_K_per_cm3": 2.7e+20, "distance_to_the_next_valence_band_of_its_spin_eV": 0.0}, "structure": {"cell": {"a": 6.063, "b": 8.172, "c": 5.83}, "sites": [["Ni", "4b", 0.25, 0.1336, 0], ["Cr", "4a", 0, 0, 0.4994], ["Cr", "4b", 0.25, 0.7484, 0.2444], ["O", "4b", 0.25, 0.5044, 0.224], ["O", "4b", 0.25, 0.5085, 0.7734], ["O", "8c", 0.0291, 0.7428, 0.9957]], "relaxed_in": "r²SCAN+U (U = 2.4 eV on Ni and 1 eV on Cr)", "starting_structure": "a measured one from the Crystallography Open Database"}, "ground_state": {"method": "r²SCAN+U", "program": "dft", "energy_above_hull_meV_per_atom": 22, "magnetic_order": "antiferromagnetic", "kind_of_order_is_decided_in_this_method": false}, "notes_on_the_results": {"notes": ["Two bands of one spin meet at the conduction bottom.", "Two bands of one spin meet at the valence top.", "The magnetic cell is twice as large as the crystal's primitive cell. That folds the bands, so the next band can be the same one, brought from another wavevector.", "The remaining notes are on the crystal's structure and ground state.", "The crystal's structure is within 0.1 Å of space group Imma.", "The crystal's relaxation began in space group Fd-3m with 14 atoms in the primitive cell, and didn't keep that symmetry.", "The magnetic order is undecided, since the lowest states are too close to rank with confidence.", "In rougher runs, whose k-points may differ, another magnetic order has nearly the lowest one's energy, and a gap in r²SCAN+U that is about 0.5 eV narrower."], "on_the_method": {"known_error": "We have no test on magnets or on bands as narrow as its electrons' and holes', whose masses depend strongly on the functional and the U, and whose real carriers often hop as small polarons."}}, "run_times": {"this_property": ["r²SCAN+U single point with band energies, 6 runs (28 atoms, 150 k-points, spin-polarised): from 2.4 min (bands at 65 k-points) to 16 min (bands at 288 k-points) on 16 vCPUs, summing to 39 min.", "BoltzTraP2, band interpolation and Boltzmann transport (28 atoms, 20 bands, 489 irreducible k-points): 8 s on 4 vCPUs (AMD EPYC).", "Together these used 10 vCPU-hours."]}}